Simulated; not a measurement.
{"formula": "BaMnO3", "space_group": "P6_3cm", "property": "Bader charges", "method": {"name": "r²SCAN+U (U = 1.7 eV on Mn), with Bader's analysis of the density", "program": "our DFT code", "known_error": "In our tests on over 100 crystals, our DFT code's and VASP's mean charges of an element differed by 0.01 e in the median, and by about 0.3 e at most, in perchlorates, where our DFT code's match a calculation with all the electrons."}, "notes": ["A Bader charge is not an oxidation state: in a salt it's usually smaller, and in an alloy it also counts how the atoms share the space.", "Our own script averages the atoms' charges, and gives any maximum of the density on a bond between two like atoms of a non-metal or metalloid to those atoms.", "The remaining notes are on the crystal's structure and ground state.", "In our tests on oxides, the gap in r²SCAN with a U missed measured ones by 0.5 eV on average, and was about as often too wide as too narrow.", "r²SCAN+U can choose the wrong magnetic order, or give one to a crystal that really has none."], "structure": {"cell": {"a": 9.906, "c": 4.868}, "sites": [["Ba", "6c", 0.3338, 0, 0], ["Mn", "2a", 0, 0, 0.1899], ["Mn", "4b", "1/3", "2/3", 0.2934], ["O", "6c", 0.1477, 0, 0.4378], ["O", "12d", 0.1856, 0.5188, 0.545]], "relaxed_in": "r²SCAN+U (U = 1.7 eV on Mn)", "starting_structure": "a calculated one from the Alexandria database"}, "values": {"mean_charges_e": {"Ba": 1.65, "Mn": 1.91, "O": -1.18}, "mean_basin_volumes_Å3": {"Ba": 23.0, "Mn": 6.6, "O": 13.1}}, "ground_state": {"method": "r²SCAN+U", "program": "our DFT code", "energy_above_hull_meV_per_atom": 0, "magnetic_order": "antiferromagnetic"}, "run_times": {"this_property": ["Our DFT code, r²SCAN+U single point with Bader charges (30 atoms, 128 k-points, spin-polarised): 37 s on 16 vCPUs (AMD EPYC)."]}}